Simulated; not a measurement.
{"formula": "CuAl5S8", "space_group": "F-43m", "property": "large polarons", "method": {"name": "r²SCAN, by Fröhlich's model and Feynman's solution of it, from the band masses, the Born charges and the vibrations at Γ", "program": "dft", "known_error": "In our tests on six simple semiconductors and halides, the electrons' coupling lay within 20% of the value that follows from measurements in five (listed by Devreese, arXiv:cond-mat/0004497) and was half of it in CuCl (whose measured phonon we took from memory), and holes, edges of d or f bands and compounds of Pb, Bi or Po weren't tested."}, "notes": ["Masses are in electron masses, at the polar phonons' energy from each band edge, and α is the Fröhlich coupling. The model leaves out short-range forces, which can trap a carrier whatever its α.", "Here k is in the reciprocal vectors of the cell that is given.", "The remaining notes are on the crystal's structure and ground state.", "r²SCAN puts Cu's and Ag's filled d levels too high, so such a compound's gap is typically 0.6 to 1.1 eV too narrow, and can close."], "values": {"electron_frohlich_coupling": 0.774, "electron_polaron_binding_meV": 44, "electron_polaron_mass_m_e": 0.62, "hole_frohlich_coupling": null, "hole_polaron_binding_meV": null, "hole_polaron_mass_m_e": null, "mean_longitudinal_polar_phonon_meV": 56}, "structure": {"cell": {"a": 9.956}, "sites": [["Cu", "4a", 0, 0, 0], ["Al", "4c", 0.25, 0.25, 0.25], ["Al", "16e", 0.6317, 0.6317, 0.6317], ["S", "16e", 0.3832, 0.3832, 0.3832], ["S", "16e", 0.8683, 0.8683, 0.8683]], "relaxed_in": "r²SCAN", "starting_structure": "a calculated one from the Materials Project"}, "ground_state": {"method": "r²SCAN", "program": "dft", "energy_above_hull_meV_per_atom": 0, "magnetic_order": "none"}, "notes_on_the_results": {"notes": ["ε∞ is 6.12 and ε₀ is 10.6, and 1/ε∞ − 1/ε₀, as a mean over directions, is 0.0692. The longitudinal polar modes that screen most lie between 45 and 60 meV.", "Electrons, at Γ: the conductivity mass is 0.54, and α uses ⟨√m⟩² = 0.52, over 3 bands. Summed over the polar modes, α is 0.77, and with a mean phonon of 56 meV the length √(ħ/2mω) is 11.4 Å. The polaron is bound by 44.1 meV, and its mass is 0.62.", "Holes, at a point near k = (0.33, 0.33, 0): the conductivity mass is 1.7, and α uses ⟨√m⟩² = 2.0. Summed over the polar modes, α is 1.53, and with a mean phonon of 56 meV the length √(ħ/2mω) is 5.8 Å. That is only a few atomic spacings, so the model's values are rough. The polaron is bound by 87.9 meV, and its mass is 2.6. With the band's anisotropy, the coupling adds to the polaron's mass, to first order, as α = 2.20 would in a round band. By direction and band, the masses run from about 0.65 to 8.5 or more, so one mass stands for them only roughly. The band is no ellipsoid, and by a rough estimate its warping could change the polaron's mass by over a fifth. None of these numbers for the holes counts as a value, since in some directions their band turns back short of the energy at which its mass is fitted, so that the fitted masses jump from one direction to the next.", "Each band within 0.12 eV of an edge is calculated out to 0.4 Å⁻¹ from it, and interpolated smoothly between the calculated directions. The conductivity mass is from the carriers' mean squared speed in those bands, by Boltzmann's weights. Their kT is set to two fifths of the phonons' energy, so that a parabolic band's current would be carried at that energy.", "For the coupling and the range of masses, a band is taken as a parabola in each direction, which understates α and the polaron's mass where it flattens further out. Where it doesn't reach the phonons' energy, the parabola is fitted where it comes nearest to that, and is rough. In the coupling, a split-off band counts by its Boltzmann factor at 300 K, or is left out if it's over 0.04 eV away and flat in some direction. A polaron's mass is the conductivity mass times the factor that Feynman's whole solution gives for the ellipsoid that best fits its band."]}, "run_times": {"this_property": ["r²SCAN DFPT Γ-point phonons, permittivity and Born charges with their ground state (14 atoms, 4×4×4 k-mesh, further k-points of its own for the field's response): 27 s on 16 vCPUs (AMD EPYC).", "r²SCAN single point with band energies (14 atoms, 4×4×4 k-mesh, bands at 49 k-points): 20 s on 4 vCPUs (AMD EPYC).", "r²SCAN single point with band energies (14 atoms, 4×4×4 k-mesh, bands at 99 k-points): 10 s on 16 vCPUs (AMD EPYC).", "Together these used 11 vCPU-minutes."]}}